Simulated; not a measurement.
{"formula": "NaAg2LuF8", "space_group": "I422", "property": "refractive index and optical absorption", "method": {"name": "r²SCAN by independent particles, moved to HSE06's gap, without excitons, local fields, phonons or spin–orbit coupling", "program": "dft", "known_error": "We have no test on magnets, and in our tests on 54 other crystals with direct gaps over 1.2 eV, it missed the refractive index measured below the gap by 3% on average."}, "notes": ["Spin–orbit coupling, which is left out, may change the gap and this spectrum.", "r²SCAN puts lutetium's filled 4f level too high, so it may form the valence top here or mix into it, where a real crystal's doesn't.", "The onsets share the error of HSE06's gap. We have no test on such magnets, and in our tests on 44 magnetic insulators of 3d metals HSE06 missed the measured gap by 0.7 eV on average.", "The remaining notes are on the crystal's structure and ground state.", "r²SCAN can choose the wrong magnetic order, or give one to a crystal that really has none."], "caution": "Some of these results are doubtful; see the notes after them.", "structure": {"cell": {"a": 5.436, "c": 10.759}, "sites": [["Na", "2a", 0, 0, 0], ["Ag", "4d", 0, 0.5, 0.25], ["Lu", "2b", 0, 0, 0.5], ["F", "16k", 0.1832, 0.2908, 0.6147]], "relaxed_in": "r²SCAN", "starting_structure": "a calculated one, made by putting other elements into a structure from the Materials Project or the Crystallography Open Database and relaxing it with the learned potential PET-OMat"}, "values": {"refractive_index_at_long_wavelengths": 1.67, "electronic_permittivity": 2.8, "refractive_index_at_589_nm": 1.73, "refractive_index_at_589_nm_by_polarisation": {"across c": 1.67, "along c": 1.85}, "birefringence_at_long_wavelengths": 0.13, "birefringence_at_589_nm": 0.178, "abbe_number": 11, "onset_of_direct_absorption_at_1_per_μm_eV": 3.2, "onset_above_band_gap_eV": 0.01, "onset_of_direct_absorption_at_10_per_μm_eV": 3.2, "direct_absorption_at_589_nm_per_μm": 0, "efficiency_of_an_ideal_solar_cell_0.5_μm_thick_by_direct_absorption_percent": 1.4}, "ground_state": {"method": "r²SCAN", "program": "dft", "energy_above_hull_meV_per_atom": 1, "magnetic_order": "antiferromagnetic"}, "notes_on_the_results": {"notes": ["Every transition is moved up by 1.80 eV, which makes the least direct gap 3.20 eV, as in HSE06. That is also its band gap, to within 0.02 eV.", "The transition across r²SCAN's least direct gap is forbidden or nearly so: its Kane energy 2|p|²/m is under 0.01 eV. No transition at that point up to 3.0 eV higher has a mean Kane energy of 1 eV. But absorption is strong just above that gap, so the transition across the least direct gap doesn't describe the edge.", "Up to 10 eV, the mean ε₂, smoothed by 0.1 eV, has peaks of 1.4 at 4.6 eV, 1.8 at 5.3 eV and 2.2 at 6.1 eV.", "Sunlight (AM1.5G) offers 1.1 mA/cm² above the band gap of 3.19 eV, of which a film 500 nm thick on a mirror, with no reflection at its front, absorbs 0.5. With only the radiative loss of a perfect absorber with that gap, a film's efficiency would be 1.4%. That is as uncertain as the absorption near the edge.", "The shift exceeds the gap that it corrects, so the strength of the absorption near the edge is uncertain. Where that absorption is strong, the index is uncertain too, even at long wavelengths. In a magnet one shift for all transitions is crude, and those within an ion's own shell, which colour many such crystals, are missing.", "The remaining notes are on the crystal's structure and ground state.", "Without a U, the gap in r²SCAN of a compound with moments on an open d shell can be several times too narrow."]}, "run_times": {"this_property": ["HSE06 single point with band energies (24 atoms, 32 k-points, bands at 4 k-points, spin-polarised): 2.1 min on 16 vCPUs (Intel Xeon).", "r²SCAN single point with independent-particle optics (24 atoms, 128 k-points, 208 bands, k·p interpolation between the k-points, spin-polarised): 39 s on 16 vCPUs (AMD EPYC).", "r²SCAN single point with independent-particle optics (24 atoms, 128 k-points, 1 k-point for the optics, 41 empty bands, spin-polarised): 25 s on 16 vCPUs (AMD EPYC).", "Together these used 51 vCPU-minutes."]}}